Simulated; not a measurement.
{"formula": "Zr3S", "space_group": "Cmcm", "property": "electric field gradients and quadrupole couplings", "method": {"name": "r²SCAN", "program": "dft", "known_error": "In our tests on 74 crystals, 83 quadrupole couplings of various elements lay typically 10% from the measured ones, and within 25% four times in five, though small ones can be far off."}, "notes": ["The gradients are for atoms at rest. Vzz is the tensor's principal value of largest size. A coupling is the size of eQVzz/h, for the isotope's tabulated quadrupole moment Q (Stone, IAEA, INDC(NDS)-0833, 2021). A site's number counts its element's sites in the structure's order."], "caution": "Some of these results are doubtful; see the notes after them.", "structure": {"cell": {"a": 3.634, "b": 10.164, "c": 8.474}, "sites": [["Zr", "4c", 0, 0.057, 0.25], ["Zr", "8f", 0, 0.3603, 0.046], ["S", "4c", 0, 0.7702, 0.25]], "relaxed_in": "r²SCAN", "starting_structure": "a calculated one from the Alexandria database"}, "values": {"sites": {"Zr1": {"Vzz_1e21_V_per_m2": 10.4, "asymmetry": 0.15, "isotope": "91Zr", "quadrupole_coupling_size_MHz": 44.2, "highest_NQR_line_MHz": 13.2}, "Zr2": {"Vzz_1e21_V_per_m2": 0.72, "asymmetry": 0.14, "isotope": "91Zr", "quadrupole_coupling_size_MHz": 3.05, "highest_NQR_line_MHz": 0.912}, "S": {"Vzz_1e21_V_per_m2": 1.98, "asymmetry": 0.36, "Vzz_axis": "along b (towards a neighbouring Zr)", "isotope": "33S", "quadrupole_coupling_size_MHz": 3.32, "highest_NQR_line_MHz": 1.7}}}, "ground_state": {"method": "r²SCAN", "program": "dft", "energy_above_hull_meV_per_atom": 28, "magnetic_order": "none"}, "notes_on_the_results": {"notes": ["By Löwdin's projections, S's p orbital along the axis of Vzz holds 1.49 electrons, and the two across it 1.51 each on average. These counts move charge from anions to cations, so they compare only between sites with like neighbours, and to about 0.03 electron. In our tests an imbalance of under 0.2 electron followed the gradient poorly.", "At Zr1 and Zr2, a coarser mesh of k-points may change the gradient by up to a quarter, or by 0.04 × 10²¹ V/m² where it is small.", "The remaining notes are on the crystal's structure and ground state.", "Learned potentials relaxed some other structures of this formula and put them higher, and DFT didn't calculate them, so one may still be lower."]}, "run_times": {"this_property": ["r²SCAN single point with electric field gradients, 2 runs (8 atoms): 7 s (1,176 k-points) and 9 s (2,520 k-points) on 16 vCPUs (AMD EPYC).", "r²SCAN single point (8 atoms, 600 k-points): 19 s on 4 vCPUs (AMD EPYC).", "Together these used 5.5 vCPU-minutes."]}}